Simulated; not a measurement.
{"formula": "NiPdCu6", "space_group": "P4/mmm", "property": "optical response and colour of a metal", "method": {"name": "r²SCAN", "program": "dft", "known_error": "In our tests on 21 metals, its reflectance near 633 nm missed the measured one by 4 percentage points in the median, but by 19 to 28 in copper, TiN and AuAl₂, and in an earlier test by 38 in VN."}, "notes": ["The spectrum is that of independent particles, without local fields or spin–orbit coupling. The free electrons' damping isn't calculated, but taken as 0.1 eV. The transitions between bands are smeared by 0.1 eV, and their lifetimes, which would smooth peaks and dips, are left out.", "A reflectance is a flat surface's at normal incidence, and the colour is that of its mirror reflection in daylight. They and ε are means over polarisations. The film is free-standing and has that mean ε, and the sunlight is AM1.5G. The sphere is far smaller than the wavelength, and a value for a range is a mean over photon energy.", "r²SCAN puts the filled d bands of Cu too high, so any transitions from them begin too low, in a true metal by some tenths of an eV.", "The lowest plasmon is taken as the first energy at which ε₁ rises through zero with an ε₂ under 2, or under 5 if that zero is sharp."], "structure": {"cell": {"a": 3.616, "c": 7.197}, "sites": [["Ni", "1a", 0, 0, 0], ["Pd", "1b", 0, 0, 0.5], ["Cu", "1c", 0.5, 0.5, 0], ["Cu", "1d", 0.5, 0.5, 0.5], ["Cu", "4i", 0, 0.5, 0.2391]], "relaxed_in": "r²SCAN", "starting_structure": "a calculated one from the Alexandria database"}, "values": {"unscreened_plasma_energy_of_free_electrons_eV": 6.42, "polarisation_of_plasmon_and_onset": "none, as they are those of the mean ε", "lowest_plasmon_eV": null, "interband_onset_eV": null, "reflectance_percent": {"450 nm": 59, "550 nm": 62, "633 nm": 65, "650 nm": 66}, "permittivity_at_633_nm": {"ε1": -10, "ε2": 17}, "interband_ε2": {"0.5 eV": 20, "0.75 eV": 28, "1 eV": 33, "1.25 eV": 29, "1.5 eV": 24, "2 eV": 16, "3 eV": 9.2, "5 eV": 6.0}, "plasmonic_quality_−ε1/ε2_at_633_nm": 0.6, "colour_CIELAB": {"L*": 83, "a*": 1, "b*": 3, "C*": 3}, "sunlight_absorbed_by_an_opaque_piece_percent": 32, "daylight_through_a_10_nm_film_percent": 27, "width_of_hyperbolic_range_eV": 0.0, "absorption_of_a_small_sphere_in_water_um2_per_um3": {"400 to 700 nm": 20, "700 to 1350 nm": 4.4}, "mean_interband_ε2_from_800_to_2500_nm": 28}, "ground_state": {"method": "r²SCAN", "program": "dft", "energy_above_hull_meV_per_atom": 23, "magnetic_order": "none"}, "notes_on_the_results": {"notes": ["The mean ε₁ first rises through zero at 8.78 eV, but with an ε₂ of 2.5 that is too damped to count as a plasmon. With such a loss a zero counts only if its width is under a fifth of its energy, and this one's width is more than that energy. The mean ε has no plasmon up to 24 eV.", "Up to 8 eV, the mean ε₂ of the transitions between bands has a local peak of 33 at 1.0 eV. It is already over 1 at 0.3 eV, the lowest energy that is looked at, so no onset is given.", "The absorption of a small sphere of it in water has no strong, clear peak between 0.5 and 5 eV, but rises to 74 μm² per μm³ by 5 eV. The sphere's plasmon needs ε₁ near −3.5 and a small ε₂."]}, "run_times": {"this_property": ["r²SCAN single point with independent-particle optics (8 atoms, 576 k-points, 117 bands, k·p interpolation between the k-points): 77 s on 4 vCPUs (AMD EPYC)."]}}